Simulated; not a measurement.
{"formula": "C18H21N", "space_group": "P-1", "property": "effective masses", "method": {"name": "r²SCAN+rVV10 without spin–orbit coupling or phonons, as the bare bands' conductivity masses, averaged over each edge's carriers at 300 K", "program": "The DFT code and BoltzTraP2 26.3.1"}, "notes": ["A carrier's mass is the harmonic mean over directions.", "The distance to the next band is the least at one k-point, among the states within 0.1 eV of the edge.", "A density-of-states mass gives the effective density of states at 300 K, and can lie under the conductivity mass where a band isn't parabolic.", "Coordinates of k are in the reciprocal axes of the conventional cell.", "The remaining notes are on the crystal's structure and ground state.", "In a crystal of molecules, the gap in r²SCAN+rVV10 was typically 35 to 45% narrower than by G₀W₀ in our tests."], "values": {"electron_mass_mₑ": 14, "electron_masses_by_direction_mₑ": {"at 23° from [110]": 8.5, "at 23° from [1−10]": 14, "at 16° from [101]": 36}, "electron_density_of_states_mass_mₑ": 9.7, "effective_density_of_conduction_states_at_300_K_per_cm3": 7.6e+20, "conduction_bottom_at": "zone-boundary point k = (0, 0, 0.5)", "distance_to_the_next_conduction_band_eV": 0.0, "hole_mass_mₑ": 8.0, "hole_masses_by_direction_mₑ": {"at 2° from b": 3.1, "at 7° from a": 34, "at 6° from the normal to the ab plane": 49}, "hole_density_of_states_mass_mₑ": 7.3, "effective_density_of_valence_states_at_300_K_per_cm3": 4.9e+20, "valence_top_at": "zone-boundary point k = (0.5, 0, −0.5)", "distance_to_the_next_valence_band_eV": 0.11}, "structure": {"cell": {"a": 7.198, "b": 9.683, "c": 10.53, "alpha": 113.4, "beta": 99.17, "gamma": 94.8}, "sites": [["C", "2i", 0.0168, 0.1855, 0.3837], ["C", "2i", 0.1509, 0.6462, 0.789], ["C", "2i", 0.1696, 0.912, 0.9207], ["C", "2i", 0.188, 0.8587, 0.6783], ["C", "2i", 0.184, 0.6795, 0.9492], ["C", "2i", 0.232, 0.0315, 0.773], ["C", "2i", 0.2314, 0.0602, 0.9148], ["C", "2i", 0.2286, 0.8568, 0.0354], ["C", "2i", 0.2337, 0.798, 0.7939], ["C", "2i", 0.2481, 0.8416, 0.4335], ["C", "2i", 0.2391, 0.6928, 0.3013], ["C", "2i", 0.2723, 0.1498, 0.7343], ["C", "2i", 0.2747, 0.2082, 0.0188], ["C", "2i", 0.3128, 0.2987, 0.8395], ["C", "2i", 0.2995, 0.6299, 0.5003], ["C", "2i", 0.3061, 0.8035, 0.563], ["C", "2i", 0.3148, 0.3277, 0.9801], ["C", "2i", 0.3517, 0.5941, 0.3572], ["H", "2i", 0.0125, 0.8914, 0.8936], ["H", "2i", -0.0017, 0.6194, 0.7417], ["H", "2i", 0.0593, 0.6303, 0.973], ["H", "2i", 0.1111, 0.8827, 0.4312], ["H", "2i", 0.0908, 0.6364, 0.2553], ["H", "2i", 0.1511, 0.8957, 0.1211], ["H", "2i", 0.1544, 0.5723, 0.4849], ["H", "2i", 0.2164, 0.5504, 0.7283], ["H", "2i", 0.2728, 0.1298, 0.6255], ["H", "2i", 0.2765, 0.2308, 0.1286], ["H", "2i", 0.3039, 0.6287, 0.9781], ["H", "2i", 0.296, 0.7138, 0.2195], ["H", "2i", 0.3182, 0.4725, 0.2872], ["H", "2i", 0.344, 0.3926, 0.8107], ["H", "2i", 0.3528, 0.9323, 0.4371], ["H", "2i", 0.3471, 0.4442, 0.0602], ["H", "2i", 0.381, 0.8937, 0.0818], ["H", "2i", 0.3902, 0.8134, 0.8207], ["H", "2i", 0.3949, 0.5936, 0.5683], ["H", "2i", 0.4535, 0.8578, 0.6164], ["H", "2i", 0.5051, 0.6304, 0.3739], ["N", "2i", 0.1792, 0.2221, 0.4288]], "relaxed_in": "r²SCAN+rVV10", "starting_structure": "a measured one from the Crystallography Open Database"}, "ground_state": {"method": "r²SCAN+rVV10", "program": "dft", "energy_above_hull_meV_per_atom": 136, "magnetic_order": "none"}, "notes_on_the_results": {"notes": ["The remaining notes are on the crystal's structure and ground state.", "Its volume ends 8% smaller than in the measured structure from which it began. The calculation leaves out thermal and zero-point expansion."], "on_the_method": {"known_error": "We have no test on crystals of molecules or on bands as narrow as its electrons' and holes', whose masses depend strongly on the functional, and whose real carriers often hop as small polarons."}}, "run_times": {"this_property": ["r²SCAN+rVV10 single point with band energies, 5 runs (80 atoms, 16 k-points): from 6 s (bands at 1 k-point) to 2.1 min (bands at 320 k-points) on 16 vCPUs, summing to 5.4 min.", "BoltzTraP2, band interpolation and Boltzmann transport (80 atoms, 6 bands, 306 irreducible k-points): 3 s on 4 vCPUs (Intel Xeon).", "Together these used 87 vCPU-minutes."]}}